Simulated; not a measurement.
{"formula": "BiCu3S3", "space_group": "P2_12_12_1", "property": "band gap under pressure", "method": {"name": "r²SCAN, from cells of slightly less and more volume with the shape and atoms relaxed, at 0 K", "program": "dft", "known_error": "In our tests of r²SCAN on nine mostly stiff crystals without moments, the gap's dE/d ln V was on average 1.0 eV from the measured one and its dE/dP 7 meV per GPa, though a soft crystal's error per GPa can be many times that."}, "notes": ["The slopes leave out spin–orbit coupling, which can change them.", "The remaining notes are on the crystal's structure and ground state.", "r²SCAN puts Cu's and Ag's filled d levels too high, so such a compound's gap is typically 0.6 to 1.1 eV too narrow, and can close.", "With spin–orbit coupling a gap in r²SCAN is usually too narrow, so it needn't be nearer the real one than the gap without."], "caution": "Some of these results are doubtful; see the notes after them.", "values": {"gap_slope_with_pressure_meV_per_GPa": -33.7, "gap_slope_with_log_volume_eV": 1.28, "least_direct_gap_slope_with_log_volume_eV": 0.24, "hydrostatic_bulk_modulus_GPa": 37.8}, "structure": {"cell": {"a": 6.659, "b": 7.73, "c": 10.46}, "sites": [["Bi", "4a", 0.1232, 0.1961, 0.263], ["Cu", "4a", 0.0256, 0.5599, 0.5417], ["Cu", "4a", 0.0645, 0.1734, 0.5962], ["Cu", "4a", 0.1282, 0.3637, 0.9145], ["S", "4a", 0.0932, 0.8088, 0.4271], ["S", "4a", 0.1019, 0.8271, 0.0585], ["S", "4a", 0.118, 0.5514, 0.7491]], "relaxed_in": "r²SCAN", "starting_structure": "a measured one from the Crystallography Open Database"}, "ground_state": {"method": "r²SCAN", "program": "dft", "energy_above_hull_meV_per_atom": 12, "band_gap_eV": 1.0, "band_gap_with_spin_orbit_eV": 0.62, "magnetic_order": "none"}, "notes_on_the_results": {"notes": ["With 2% less and more volume (steps of 0.02 in ln V), and the shape and atoms relaxed, the pressure changes by +0.77 and −0.75 GPa, which is a bulk modulus of 37.8 GPa. Each 1% of volume changes a by 0.15%, b by 0.93% and c by −0.09%.", "The r²SCAN gap changes by −29 meV when squeezed and by +22 meV when stretched, so dE/d ln V is 1.28 eV and dE/dP is −33.7 meV per GPa.", "The least direct gap changes by −2 meV when squeezed and by +8 meV when stretched, so its dE/d ln V is 0.24 eV and its dE/dP is −6.3 meV per GPa. The two sides differ, so that slope is rough.", "A slope of under 1 eV in the volume is within the method's error, so even its sign is unsure.", "The remaining notes are on the crystal's structure and ground state.", "The ground state's band edges weren't searched for again with spin–orbit coupling, so its gap with that may be too wide."]}, "run_times": {"this_property": ["r²SCAN relaxation in a fixed cell, 8 runs (28 atoms, 72 k-points): from 48 s (3 steps) to 82 s (6 steps) on 16 vCPUs (AMD EPYC), summing to 8.9 min.", "r²SCAN single point with band energies, 3 runs (28 atoms): from 27 s (54 k-points, bands at 35 k-points) to 35 s (54 k-points, bands at 36 k-points) on 16 vCPUs (AMD EPYC), summing to 91 s.", "Together these used 2.8 vCPU-hours."]}}